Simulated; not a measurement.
{"pair": "Co–Sb", "atomic_numbers": [27, 51], "series": ["Short-range repulsion between Co and another atom", "Short-range repulsion between Sb and another atom"], "about": "The energy of two neutral atoms as they're pushed together, over that of the separate atoms in the same method. It sets how an ion scatters and slows in plasma etching, sputtering and implantation. Each value is that of the lowest electronic state found with the nuclei at rest. A real collision can be too fast to stay in that state, and can eject electrons, and in a solid the neighbours change the last few eV.", "method": "All-electron calculations in PySCF, spin-unrestricted, with scalar relativity (spin-free X2C), Gaussian nuclei, density fitting and no spin–orbit coupling. The basis is Dyall's uncontracted all-electron triple-zeta one, to which we added even-tempered diffuse functions, and d and f functions in its gaps. It has no counterpoise correction. Of the functionals, r²SCAN is the main one, and only ωB97M-V has a term for dispersion.", "search": "At each distance r²SCAN searched the spins and the numbers of filled σ, π, δ and φ orbitals, in the like double-zeta basis, with real orbitals and the symmetry C2v. It moved one electron at a time, tried the neighbouring distances' configurations and orbitals, and tried opposite spins on the two atoms. The other methods ranked up to twelve of its configurations within 2 eV of its lowest, in that basis. Its own lowest few and each of theirs were then run in the triple-zeta basis, where each method gives its lowest. They all start from r²SCAN's orbitals, so they can miss a state that it puts higher or lacks, as where Hartree–Fock would part the two spins further, or slide into another of the same symmetry. No solution's stability was tested, so one may be a saddle point, and too high. For each free atom, up to eight within 2 eV were run in every method. A d-block atom was also run from every high-spin filling of its s and d orbitals, and of their hybrids. Under about 100 eV, Hartree–Fock then made a like search of its own for the pair, and gives the lower of its two results. MP2 and CCSD(T) weren't run on that search's states.", "correlated_methods": "CCSD(T) is unrestricted MP2 in the triple-zeta basis, plus the difference between CCSD(T) and MP2 in the double-zeta one, without its highest empty orbitals. For the pair it's the lowest over the configurations that are lowest in r²SCAN, ωB97M-V or MP2. A run with an amplitude over 0.6 has broken down, and isn't counted, for the pair or for an atom. CCSD(T) also needs the same Hartree–Fock determinant in both bases. So under 100 eV it isn't given where a jump in the difference between their MP2 correlation energies suggests otherwise, as at about 0.2% of points. MP2 and CCSD(T) correlate the outer 30 of the 78 electrons, and are given only at distances where a gap still lies between those and the rest. In MP2 tests of four heavy pairs that freeze shallow shells, that raised the repulsion by up to 4% at 20 to 110 eV, and by up to 16% at a few eV.", "formulas": "ZBL, Kr–C and Molière aren't calculations of this pair. They're the general screened Coulomb formulas that simulators of sputtering and implantation use, with the last two on Firsov's screening length, as in SDTrimSP's manual (Mutzke et al., report IPP 2019-02).", "numerical_checks": "A sample of 89 pairs was searched again, about twice as widely. Atoms with open d shells are the hardest to search, and there is one such atom in 39 of those pairs, and two in 14. Of the sample's 1845 distances, the second search was over 0.05 eV lower at 5 (at worst by 0.08 eV, for Mg–La at 2.2 Å, or 4% of its energy of 2.11 eV), and the first at 4 (at worst by 0.12 eV, for Br–Zr at 2 Å, or 7.1% of its energy of -1.67 eV). At 24 test geometries of 12 pairs, a much finer grid, exact integrals on the same density, and dropping fewer nearly dependent functions each moved r²SCAN's repulsion by at most 0.004 eV, and at most 0.7%.", "lab_check": "This sort of pair hasn't been checked against measurements, which we have only for pairs of noble gases. Pairs of noble gases missed our check against 26 curves of 14 pairs, which were fitted to the scattering of fast beams between 1954 and 1974, and mostly come from one review (Leonas, Sov. Phys. Usp. 15, 266 (1973)). At the middles of those curves, from 0.4 to 78 eV, r²SCAN's closest approach is off by a mean 5.4% (the mark was 5%, the signed mean is +3.7% and the worst 13%), CCSD(T)'s by 5.4% and the ZBL formula's by 9.7%. In its changes between pairs, of a mean 0.61 Å, r²SCAN is off by 21% (the mark was a third), with the right sign in 219 of the 222 over 0.1 Å.", "doubts": ["CCSD(T) puts the free Co atom's configuration that is lowest in r²SCAN 0.7 eV over another. So the two methods' curves end in unlike atoms, and r²SCAN's last few eV are less sure, as are the formulas' errors against them.", "Some of these results are doubtful; see the notes after them."], "free_atoms_in_r²SCAN": {"Co": {"spin": 3, "highest_filled_level_eV": -4.22}, "Sb": {"spin": 3, "highest_filled_level_eV": -5.83}}, "energies_eV": [{"distance_Å": 0.3, "r²SCAN": 8601.8, "LDA": 8578.8, "PBE0": 8596.7, "ωB97M-V": 8601.6, "Hartree–Fock": 8613.9, "MP2": 8611.4, "CCSD(T)": 8611.1, "ZBL": 8769.3, "Kr–C": 8460.2, "Molière": 8895.1}, {"distance_Å": 0.35, "r²SCAN": 5802.2, "LDA": 5782.7, "PBE0": 5798.5, "ωB97M-V": 5802.7, "Hartree–Fock": 5812.7, "ZBL": 5898.2, "Kr–C": 5695.0, "Molière": 6252.2}, {"distance_Å": 0.4, "r²SCAN": 4050.2, "LDA": 4032.8, "PBE0": 4046.8, "ωB97M-V": 4051.0, "Hartree–Fock": 4061.7, "ZBL": 4104.5, "Kr–C": 3956.6, "Molière": 4534.1}, {"distance_Å": 0.45, "r²SCAN": 2921.6, "LDA": 2907.5, "PBE0": 2919.6, "ωB97M-V": 2923.0, "Hartree–Fock": 2933.2, "ZBL": 2935.4, "Kr–C": 2819.8, "Molière": 3362.5}, {"distance_Å": 0.5, "r²SCAN": 2099.0, "LDA": 2087.4, "PBE0": 2097.2, "ωB97M-V": 2100.2, "Hartree–Fock": 2108.2, "ZBL": 2146.6, "Kr–C": 2052.5, "Molière": 2535.1}, {"distance_Å": 0.6, "r²SCAN": 1115.3, "LDA": 1107.2, "PBE0": 1114.5, "ωB97M-V": 1116.9, "Hartree–Fock": 1123.4, "MP2": 1117.7, "CCSD(T)": 1118.7, "ZBL": 1209.3, "Kr–C": 1144.2, "Molière": 1491.9}, {"distance_Å": 0.7, "r²SCAN": 643.3, "LDA": 636.9, "PBE0": 643.1, "ωB97M-V": 644.9, "Hartree–Fock": 651.6, "ZBL": 718.0, "Kr–C": 672.3, "Molière": 906.5}, {"distance_Å": 0.8, "r²SCAN": 394.9, "LDA": 389.7, "PBE0": 395.1, "ωB97M-V": 396.7, "Hartree–Fock": 403.6, "ZBL": 443.1, "Kr–C": 410.7, "Molière": 563.1}, {"distance_Å": 0.9, "r²SCAN": 249.6, "LDA": 244.8, "PBE0": 249.7, "ωB97M-V": 250.9, "Hartree–Fock": 258.0, "MP2": 250.2, "CCSD(T)": 252.0, "ZBL": 281.9, "Kr–C": 258.2, "Molière": 355.5}, {"distance_Å": 1.0, "r²SCAN": 158.8, "LDA": 154.8, "PBE0": 159.3, "ωB97M-V": 160.1, "Hartree–Fock": 166.9, "MP2": 159.3, "CCSD(T)": 161.0, "ZBL": 183.9, "Kr–C": 166.0, "Molière": 227.3}, {"distance_Å": 1.1, "r²SCAN": 99.38, "LDA": 95.64, "PBE0": 100.1, "ωB97M-V": 100.9, "Hartree–Fock": 107.9, "MP2": 99.16, "CCSD(T)": 101.1, "ZBL": 122.6, "Kr–C": 108.4, "Molière": 146.8}, {"distance_Å": 1.2, "r²SCAN": 62.42, "LDA": 59.04, "PBE0": 63.25, "ωB97M-V": 63.82, "Hartree–Fock": 70.42, "MP2": 61.82, "CCSD(T)": 63.79, "ZBL": 83.3, "Kr–C": 71.76, "Molière": 95.58}, {"distance_Å": 1.3, "r²SCAN": 39.89, "LDA": 36.71, "PBE0": 40.72, "ωB97M-V": 41.16, "Hartree–Fock": 47.07, "MP2": 36.87, "CCSD(T)": 40.98, "ZBL": 57.59, "Kr–C": 47.96, "Molière": 62.68}, {"distance_Å": 1.4, "r²SCAN": 25.33, "LDA": 22.06, "PBE0": 26.0, "ωB97M-V": 26.5, "Hartree–Fock": 31.54, "MP2": 21.47, "CCSD(T)": 25.83, "ZBL": 40.45, "Kr–C": 32.31, "Molière": 41.35}, {"distance_Å": 1.5, "r²SCAN": 15.45, "LDA": 12.33, "PBE0": 16.22, "ωB97M-V": 16.66, "Hartree–Fock": 21.48, "MP2": 11.66, "CCSD(T)": 15.87, "ZBL": 28.82, "Kr–C": 21.91, "Molière": 27.42}, {"distance_Å": 1.6, "r²SCAN": 9.057, "LDA": 6.111, "PBE0": 9.77, "ωB97M-V": 10.09, "Hartree–Fock": 14.91, "MP2": 5.395, "CCSD(T)": 9.461, "ZBL": 20.82, "Kr–C": 14.94, "Molière": 18.26}, {"distance_Å": 1.8, "r²SCAN": 1.965, "LDA": -0.281, "PBE0": 2.678, "ωB97M-V": 2.954, "Hartree–Fock": 7.063, "MP2": -0.98, "CCSD(T)": 2.774, "ZBL": 11.24, "Kr–C": 7.031, "Molière": 8.192}, {"distance_Å": 2.0, "r²SCAN": -0.886, "LDA": -2.572, "PBE0": -0.225, "ωB97M-V": 0.026, "Hartree–Fock": 3.361, "MP2": -0.312, "ZBL": 6.319, "Kr–C": 3.355, "Molière": 3.721}, {"distance_Å": 2.2, "r²SCAN": -1.91, "LDA": -3.251, "PBE0": -1.35, "ωB97M-V": -1.052, "Hartree–Fock": 1.54, "MP2": -1.335, "CCSD(T)": -0.947, "ZBL": 3.663, "Kr–C": 1.618, "Molière": 1.707}], "closest_approach": {"about": "The turning point of a head-on collision with that energy in the centre-of-mass frame, by interpolating each method's energies.", "values": [{"energy_eV": 1, "distance_Å": {"r²SCAN": 1.849, "LDA": 1.74, "PBE0": 1.892, "ωB97M-V": 1.91, "MP2": 1.683, "CCSD(T)": 1.915, "ZBL": 2.712, "Kr–C": 2.333, "Molière": 2.339}, "formulas'_errors_in_%_of_r²SCAN's_distance": {"ZBL": 46.6, "Kr–C": 26.2, "Molière": 26.5}, "of_the_methods_but_Hartree–Fock": {"spread_in_%_of_r²SCAN's_distance": 12.5, "against_ZBL": "all stop the atoms closer together"}}, {"energy_eV": 3, "distance_Å": {"r²SCAN": 1.756, "LDA": 1.674, "PBE0": 1.786, "ωB97M-V": 1.798, "Hartree–Fock": 2.03, "MP2": 1.642, "CCSD(T)": 1.789, "ZBL": 2.276, "Kr–C": 2.03, "Molière": 2.055}, "formulas'_errors_in_%_of_r²SCAN's_distance": {"ZBL": 29.6, "Kr–C": 15.6, "Molière": 17.0}, "of_the_methods_but_Hartree–Fock": {"spread_in_%_of_r²SCAN's_distance": 8.9, "against_ZBL": "all stop the atoms closer together"}}, {"energy_eV": 10, "distance_Å": {"r²SCAN": 1.582, "LDA": 1.532, "PBE0": 1.596, "ωB97M-V": 1.602, "Hartree–Fock": 1.707, "MP2": 1.523, "CCSD(T)": 1.59, "ZBL": 1.84, "Kr–C": 1.706, "Molière": 1.75}, "formulas'_errors_in_%_of_r²SCAN's_distance": {"ZBL": 16.3, "Kr–C": 7.8, "Molière": 10.6}, "of_the_methods_but_Hartree–Fock": {"spread_in_%_of_r²SCAN's_distance": 5.0, "against_ZBL": "all stop the atoms closer together"}}, {"energy_eV": 30, "distance_Å": {"r²SCAN": 1.363, "LDA": 1.341, "PBE0": 1.368, "ωB97M-V": 1.372, "Hartree–Fock": 1.413, "MP2": 1.339, "CCSD(T)": 1.368, "ZBL": 1.488, "Kr–C": 1.419, "Molière": 1.478}, "formulas'_errors_in_%_of_r²SCAN's_distance": {"ZBL": 9.1, "Kr–C": 4.1, "Molière": 8.4}, "of_the_methods_but_Hartree–Fock": {"spread_in_%_of_r²SCAN's_distance": 2.4, "against_ZBL": "all stop the atoms closer together"}}, {"energy_eV": 100, "distance_Å": {"r²SCAN": 1.099, "LDA": 1.091, "PBE0": 1.1, "ωB97M-V": 1.102, "Hartree–Fock": 1.118, "MP2": 1.098, "CCSD(T)": 1.102, "ZBL": 1.152, "Kr–C": 1.119, "Molière": 1.189}, "formulas'_errors_in_%_of_r²SCAN's_distance": {"ZBL": 4.9, "Kr–C": 1.9, "Molière": 8.3}, "of_the_methods_but_Hartree–Fock": {"spread_in_%_of_r²SCAN's_distance": 1.1, "against_ZBL": "all stop the atoms closer together"}}, {"energy_eV": 300, "distance_Å": {"r²SCAN": 0.859, "LDA": 0.856, "PBE0": 0.86, "ωB97M-V": 0.861, "Hartree–Fock": 0.866, "ZBL": 0.886, "Kr–C": 0.867, "Molière": 0.938}, "formulas'_errors_in_%_of_r²SCAN's_distance": {"ZBL": 3.1, "Kr–C": 0.9, "Molière": 9.1}, "of_the_methods_but_Hartree–Fock": {"spread_in_%_of_r²SCAN's_distance": 0.5, "against_ZBL": "all stop the atoms closer together"}}, {"energy_eV": 1000, "distance_Å": {"r²SCAN": 0.619, "LDA": 0.617, "PBE0": 0.619, "ωB97M-V": 0.619, "Hartree–Fock": 0.62, "ZBL": 0.635, "Kr–C": 0.625, "Molière": 0.68}, "formulas'_errors_in_%_of_r²SCAN's_distance": {"ZBL": 2.7, "Kr–C": 0.9, "Molière": 9.9}, "of_the_methods_but_Hartree–Fock": {"spread_in_%_of_r²SCAN's_distance": 0.3, "against_ZBL": "all stop the atoms closer together"}}, {"energy_eV": 3000, "distance_Å": {"r²SCAN": 0.4459, "LDA": 0.4452, "PBE0": 0.4458, "ωB97M-V": 0.446, "Hartree–Fock": 0.4465, "ZBL": 0.4466, "Kr–C": 0.4406, "Molière": 0.4699}, "formulas'_errors_in_%_of_r²SCAN's_distance": {"ZBL": 0.2, "Kr–C": -1.2, "Molière": 5.4}, "of_the_methods_but_Hartree–Fock": {"spread_in_%_of_r²SCAN's_distance": 0.2, "against_ZBL": "all stop the atoms closer together"}}]}, "momentum_transfer_cross_section": {"about": "The classical scattering integral of 1 − cos θ over the impact area, at that energy in the centre-of-mass frame, by our own quadrature. A calculated curve counts only where it's positive, so the pair's attraction is left out. The nuclear stopping is the energy that the moving atom loses to one at rest, integrated over the impact area, and so is that area times half its loss in a head-on collision. It's for the elements' mean masses, and leaves out electronic stopping.", "values": [{"energy_eV": 100, "area_Å²": {"r²SCAN": 4.37, "LDA": 4.29, "PBE0": 4.38, "ωB97M-V": 4.39, "MP2": 4.36, "CCSD(T)": 4.39, "ZBL": 4.86, "Kr–C": 4.56, "Molière": 5.07}, "formulas'_errors_in_%_of_r²SCAN's_area": {"ZBL": 11.4, "Kr–C": 4.4, "Molière": 16.2}, "nuclear_stopping": {"Co on Sb": {"energy_in_the_laboratory_eV": 148, "eV_Å²": {"r²SCAN": 285.0, "ZBL": 317.0}}, "Sb on Co": {"energy_in_the_laboratory_eV": 307, "eV_Å²": {"r²SCAN": 588.0, "ZBL": 656.0}}}}, {"energy_eV": 300, "area_Å²": {"r²SCAN": 2.78, "LDA": 2.76, "PBE0": 2.78, "ωB97M-V": 2.79, "ZBL": 2.95, "Kr–C": 2.82, "Molière": 3.26}, "formulas'_errors_in_%_of_r²SCAN's_area": {"ZBL": 6.1, "Kr–C": 1.5, "Molière": 17.2}, "nuclear_stopping": {"Co on Sb": {"energy_in_the_laboratory_eV": 445, "eV_Å²": {"r²SCAN": 544.0, "ZBL": 577.0}}, "Sb on Co": {"energy_in_the_laboratory_eV": 920, "eV_Å²": {"r²SCAN": 1120.0, "ZBL": 1190.0}}}}, {"energy_eV": 1000, "area_Å²": {"r²SCAN": 1.49, "LDA": 1.49, "PBE0": 1.49, "ωB97M-V": 1.49, "ZBL": 1.58, "Kr–C": 1.52, "Molière": 1.8}, "formulas'_errors_in_%_of_r²SCAN's_area": {"ZBL": 5.6, "Kr–C": 1.9, "Molière": 20.8}, "nuclear_stopping": {"Co on Sb": {"energy_in_the_laboratory_eV": 1484, "eV_Å²": {"r²SCAN": 973.0, "ZBL": 1030.0}}, "Sb on Co": {"energy_in_the_laboratory_eV": 3066, "eV_Å²": {"r²SCAN": 2010.0, "ZBL": 2120.0}}}}, {"energy_eV": 3000, "area_Å²": {"r²SCAN": 0.795, "LDA": 0.792, "PBE0": 0.794, "ωB97M-V": 0.795, "ZBL": 0.813, "Kr–C": 0.789, "Molière": 0.922}, "formulas'_errors_in_%_of_r²SCAN's_area": {"ZBL": 2.3, "Kr–C": -0.7, "Molière": 16.0}, "nuclear_stopping": {"Co on Sb": {"energy_in_the_laboratory_eV": 4452, "eV_Å²": {"r²SCAN": 1560.0, "ZBL": 1590.0}}, "Sb on Co": {"energy_in_the_laboratory_eV": 9198, "eV_Å²": {"r²SCAN": 3210.0, "ZBL": 3290.0}}}}]}, "electronic_states": {"about": "In r²SCAN. The screening is the energy as a share of the bare nuclei's repulsion. The spin is the excess of electrons with one spin over those with the other, or 2S. Where S² is well over S(S + 1), the determinant mixes several spin states, and its spin needn't be the true ground state's. Other methods' spins are given where their lowest configuration's differs. A dipole is positive if the second atom's end is. The next configuration's energy is over the lowest's, and is given only where one that was run lies within 1 eV. It has to differ in its numbers of σ, π, δ or φ electrons, or of doubly filled orbitals.", "values": [{"distance_Å": 0.3, "screening": 0.13, "electrons": "30 σ, 32 π, 12 δ, 4 φ", "spin": 0, "S²": 0.0, "highest_filled_level_eV": -3.36, "dipole_D": 1.92, "starts_tried": 15}, {"distance_Å": 0.35, "screening": 0.102, "electrons": "30 σ, 34 π, 12 δ, 2 φ", "spin": 2, "S²": 2.03, "highest_filled_level_eV": -2.12, "dipole_D": 1.37, "spin_in_other_methods": {"Hartree–Fock": 4}, "next_configuration_eV": 0.08, "starts_tried": 21}, {"distance_Å": 0.4, "screening": 0.0817, "electrons": "30 σ, 36 π, 12 δ", "spin": 0, "S²": 0.0, "highest_filled_level_eV": -6.49, "dipole_D": 1.89, "starts_tried": 12}, {"distance_Å": 0.45, "screening": 0.0663, "electrons": "31 σ, 35 π, 12 δ", "spin": 2, "S²": 2.01, "highest_filled_level_eV": -6.47, "dipole_D": 0.57, "spin_in_other_methods": {"LDA": 0}, "next_configuration_eV": 0.59, "starts_tried": 13}, {"distance_Å": 0.5, "screening": 0.0529, "electrons": "32 σ, 34 π, 12 δ", "spin": 2, "S²": 2.01, "highest_filled_level_eV": -5.72, "dipole_D": -0.34, "starts_tried": 11}, {"distance_Å": 0.6, "screening": 0.0338, "electrons": "32 σ, 34 π, 12 δ", "spin": 2, "S²": 2.01, "highest_filled_level_eV": -5.68, "dipole_D": -0.57, "starts_tried": 11}, {"distance_Å": 0.7, "screening": 0.0227, "electrons": "32 σ, 34 π, 12 δ", "spin": 2, "S²": 2.01, "highest_filled_level_eV": -5.46, "dipole_D": 0.26, "next_configuration_eV": 0.5, "starts_tried": 11}, {"distance_Å": 0.8, "screening": 0.0159, "electrons": "31 σ, 35 π, 12 δ", "spin": 2, "S²": 2.01, "highest_filled_level_eV": -5.71, "dipole_D": -0.82, "next_configuration_eV": 0.32, "starts_tried": 11}, {"distance_Å": 0.9, "screening": 0.0113, "electrons": "30 σ, 36 π, 12 δ", "spin": 0, "S²": 0.0, "highest_filled_level_eV": -5.87, "dipole_D": -2.81, "next_configuration_eV": 0.45, "starts_tried": 8}, {"distance_Å": 1.0, "screening": 0.00801, "electrons": "31 σ, 35 π, 12 δ", "spin": 2, "S²": 2.01, "highest_filled_level_eV": -5.18, "dipole_D": -0.94, "next_configuration_eV": 0.22, "starts_tried": 15}, {"distance_Å": 1.1, "screening": 0.00551, "electrons": "32 σ, 34 π, 12 δ", "spin": 2, "S²": 2.06, "highest_filled_level_eV": -5.37, "dipole_D": -0.53, "starts_tried": 18}, {"distance_Å": 1.2, "screening": 0.00378, "electrons": "32 σ, 34 π, 12 δ", "spin": 2, "S²": 2.08, "highest_filled_level_eV": -4.82, "dipole_D": -0.45, "spin_in_other_methods": {"MP2": 0}, "next_configuration_eV": 1.0, "starts_tried": 36}, {"distance_Å": 1.3, "screening": 0.00262, "electrons": "32 σ, 34 π, 12 δ", "spin": 2, "S²": 2.17, "highest_filled_level_eV": -4.5, "dipole_D": -0.16, "spin_in_other_methods": {"Hartree–Fock": 4, "MP2": 0}, "next_configuration_eV": 0.1, "starts_tried": 35}, {"distance_Å": 1.4, "screening": 0.00179, "electrons": "33 σ, 33 π, 12 δ", "spin": 2, "S²": 2.01, "highest_filled_level_eV": -4.22, "dipole_D": 0.12, "spin_in_other_methods": {"LDA": 0, "PBE0": 4, "ωB97M-V": 4, "Hartree–Fock": 4, "MP2": 0, "CCSD(T)": 0}, "next_configuration_eV": 0.03, "starts_tried": 40}, {"distance_Å": 1.5, "screening": 0.00117, "electrons": "34 σ, 32 π, 12 δ", "spin": 0, "S²": 0.0, "highest_filled_level_eV": -4.7, "dipole_D": -0.32, "spin_in_other_methods": {"PBE0": 4, "ωB97M-V": 4, "Hartree–Fock": 4}, "next_configuration_eV": 0.17, "starts_tried": 46}, {"distance_Å": 1.6, "screening": 0.000731, "electrons": "34 σ, 33 π, 11 δ", "spin": 2, "S²": 2.09, "highest_filled_level_eV": -4.78, "dipole_D": -0.96, "spin_in_other_methods": {"LDA": 0, "Hartree–Fock": 4, "MP2": 0, "CCSD(T)": 0}, "next_configuration_eV": 0.02, "starts_tried": 50}, {"distance_Å": 1.8, "screening": 0.000178, "electrons": "34 σ, 33 π, 11 δ", "spin": 2, "S²": 2.24, "highest_filled_level_eV": -4.71, "dipole_D": -1.45, "spin_in_other_methods": {"LDA": 0, "MP2": 0, "CCSD(T)": 0}, "next_configuration_eV": 0.27, "starts_tried": 40}, {"distance_Å": 2.0, "screening": -8.93e-05, "electrons": "34 σ, 33 π, 11 δ", "spin": 2, "S²": 2.5, "highest_filled_level_eV": -4.74, "dipole_D": -1.85, "spin_in_other_methods": {"MP2": 4}, "next_configuration_eV": 0.1, "starts_tried": 42}, {"distance_Å": 2.2, "screening": -0.000212, "electrons": "33 σ, 34 π, 11 δ", "spin": 4, "S²": 6.06, "highest_filled_level_eV": -4.93, "dipole_D": -2.8, "spin_in_other_methods": {"LDA": 2, "ωB97M-V": 2, "Hartree–Fock": 2, "CCSD(T)": 2}, "next_configuration_eV": 0.04, "starts_tried": 44}]}, "convergence_with_the_basis": [{"distance_Å": 0.45, "r²SCAN_eV": {"double_zeta": 2967.0, "triple_zeta": 2921.6, "quadruple_zeta": 2911.9}, "triple_over_quadruple_in_%": 0.3}, {"distance_Å": 0.9, "r²SCAN_eV": {"double_zeta": 253.8, "triple_zeta": 249.6, "quadruple_zeta": 249.0}, "triple_over_quadruple_in_%": 0.2}, {"distance_Å": 1.4, "r²SCAN_eV": {"double_zeta": 25.71, "triple_zeta": 25.33, "quadruple_zeta": 25.26}, "triple_over_quadruple_in_%": 0.3}, {"distance_Å": 1.8, "r²SCAN_eV": {"double_zeta": 2.086, "triple_zeta": 1.965, "quadruple_zeta": 1.958}, "triple_over_quadruple_in_%": 0.3}], "against_VASP": {"about": "How close VASP's PAW files can come. These are other runs than those above: r²SCAN without spin and with Fermi smearing of 0.3 eV, for the pair and its atoms, so that both codes treat spin and occupations alike. The values are free energies. VASP had its PBE-made files, a cubic box of 11 Å and the stated cutoff. Its error is against PySCF with all electrons, and includes those of its frozen cores, its overlapping spheres, its cutoff and its box, and that of PySCF's basis. The box's reached 3.5% in tests with Cs, at 3 eV. VASP's error is given as a percentage only where the all-electron repulsion is over 3 eV. A null is a run that didn't converge or finish, as VASP's may not where its spheres overlap far.", "values": [{"distance_Å": 1.0, "all_electrons_eV": 156.3, "VASP_eV": {"Co and Sb at 400 eV": 14.31, "Co_pv and Sb at 400 eV": 7.542, "Co_sv_GW and Sb_sv_GW at 900 eV": 156.1}, "error_in_%": {"Co and Sb at 400 eV": -90.8, "Co_pv and Sb at 400 eV": -95.2, "Co_sv_GW and Sb_sv_GW at 900 eV": -0.2}}, {"distance_Å": 1.1, "all_electrons_eV": 97.19, "VASP_eV": {"Co and Sb at 400 eV": 13.49, "Co_pv and Sb at 400 eV": 9.767, "Co_sv_GW and Sb_sv_GW at 900 eV": 94.81}, "error_in_%": {"Co and Sb at 400 eV": -86.1, "Co_pv and Sb at 400 eV": -90.0, "Co_sv_GW and Sb_sv_GW at 900 eV": -2.5}}, {"distance_Å": 1.2, "all_electrons_eV": 60.11, "VASP_eV": {"Co and Sb at 400 eV": 13.6, "Co_pv and Sb at 400 eV": 12.85, "Co_sv_GW and Sb_sv_GW at 900 eV": 59.38}, "error_in_%": {"Co and Sb at 400 eV": -77.4, "Co_pv and Sb at 400 eV": -78.6, "Co_sv_GW and Sb_sv_GW at 900 eV": -1.2}}, {"distance_Å": 1.3, "all_electrons_eV": 37.27, "VASP_eV": {"Co and Sb at 400 eV": 12.86, "Co_pv and Sb at 400 eV": 13.84, "Co_sv_GW and Sb_sv_GW at 900 eV": 37.12}, "error_in_%": {"Co and Sb at 400 eV": -65.5, "Co_pv and Sb at 400 eV": -62.9, "Co_sv_GW and Sb_sv_GW at 900 eV": -0.4}}, {"distance_Å": 1.4, "all_electrons_eV": 22.55, "VASP_eV": {"Co and Sb at 400 eV": 10.64, "Co_pv and Sb at 400 eV": 12.1, "Co_sv_GW and Sb_sv_GW at 900 eV": 22.48}, "error_in_%": {"Co and Sb at 400 eV": -52.8, "Co_pv and Sb at 400 eV": -46.3, "Co_sv_GW and Sb_sv_GW at 900 eV": -0.3}}, {"distance_Å": 1.5, "all_electrons_eV": 12.8, "VASP_eV": {"Co and Sb at 400 eV": 7.437, "Co_pv and Sb at 400 eV": 8.674, "Co_sv_GW and Sb_sv_GW at 900 eV": 12.78}, "error_in_%": {"Co and Sb at 400 eV": -41.9, "Co_pv and Sb at 400 eV": -32.2, "Co_sv_GW and Sb_sv_GW at 900 eV": -0.2}}, {"distance_Å": 1.6, "all_electrons_eV": 6.41, "VASP_eV": {"Co and Sb at 400 eV": 4.166, "Co_pv and Sb at 400 eV": 4.955, "Co_sv_GW and Sb_sv_GW at 900 eV": 6.408}, "error_in_%": {"Co and Sb at 400 eV": -35.0, "Co_pv and Sb at 400 eV": -22.7, "Co_sv_GW and Sb_sv_GW at 900 eV": 0.0}}, {"distance_Å": 1.8, "all_electrons_eV": -0.346, "VASP_eV": {"Co and Sb at 400 eV": -0.687, "Co_pv and Sb at 400 eV": -0.542, "Co_sv_GW and Sb_sv_GW at 900 eV": -0.344}}, {"distance_Å": 2.0, "all_electrons_eV": -2.9, "VASP_eV": {"Co and Sb at 400 eV": -2.957, "Co_pv and Sb at 400 eV": -2.951, "Co_sv_GW and Sb_sv_GW at 900 eV": -2.899}}, {"distance_Å": 2.2, "all_electrons_eV": -3.585, "VASP_eV": {"Co and Sb at 400 eV": -3.587, "Co_pv and Sb at 400 eV": -3.589, "Co_sv_GW and Sb_sv_GW at 900 eV": -3.581}}]}, "notes_on_the_results": {"doubts": ["CCSD(T) isn't given at 2 Å, where its two bases seem to have ended in unlike determinants.", "At 1.2 Å a coupled-cluster amplitude is over 0.25, so one determinant describes the pair poorly, and MP2 and CCSD(T) are less sure there.", "At 1.3, 1.4, 1.5, 1.6, 1.8 Å MP2 is over 1.5 eV and over 10% from CCSD(T), so its second order isn't enough there."]}, "run_times": ["a free atom's levels in PySCF, in r²SCAN and then Hartree–Fock, to choose its frozen core, 2 runs (1 atoms): 7 to 17 s each on 16 vCPUs (AMD EPYC).", "all-electron runs of a free atom in PySCF: a search of its configurations in r²SCAN, and then LDA, PBE0, ωB97M-V, Hartree–Fock, MP2 and CCSD(T), 2 runs (1 atoms): 137 to 205 s each on 16 vCPUs (AMD EPYC).", "all-electron runs of the pair at each distance in PySCF: a search of its configurations in r²SCAN, and then LDA, PBE0, ωB97M-V, Hartree–Fock, MP2 and CCSD(T) (2 atoms): 5,586 s on 32 vCPUs (Intel Xeon).", "a search of the pair's configurations, in all-electron Hartree–Fock in PySCF (2 atoms): 3,717 s on 16 vCPUs (AMD EPYC).", "all-electron runs of a free atom in PySCF, from each high-spin filling of its s and d orbitals: r²SCAN, LDA, PBE0, ωB97M-V, Hartree–Fock, MP2 and CCSD(T) (1 atoms): 135 s on 16 vCPUs (Intel Xeon).", "all-electron r²SCAN single points without spin in PySCF, of the pair and its atoms (2 atoms): 290 s on 16 vCPUs (Intel Xeon)."]}